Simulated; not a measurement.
{"material": "amorphous Al₆₃Hf₃₀Nb₇ oxide", "family": "amorphous high-κ oxides", "design": {"base": "Al", "second": "Nb", "second_percent": 7, "third": "Hf", "third_percent": 30, "fourth": null, "fourth_percent": 0, "nitrogen": 0}, "nominal_atomic_percent": {"Al": 23.16, "Hf": 11.03, "Nb": 2.57, "O": 63.24}, "method": "One cell of this glass, which learned potentials quenched from the melt and DFT then relaxed. One cell's values scatter about the glass's. Springs kept the hot anions from pairing. So fast a quench leaves more disorder than a real glass has, and the composition may really crystallise or unmix. VASP then calculated the cells in r²SCAN+rVV10 at one k-point, without spin. A cell counts as relaxed if no force is over 0.15 eV/Å. A learned potential proposes how the ions follow a strain or a field, and directions in which it slides are pinned. That can leave one cell's modulus a fifth too high. The moduli are Voigt's averages, an upper bound. Neighbours are counted within 1.32 times the cation's usual distance to its three nearest anions, and their means are over the cations. The mean bond length averages each kind of bond's median. The formation energy is from the elements' crystals and molecules, whose runs had their own cutoff and k-meshes, with no correction. The electrons' responses are plain r²SCAN's. The spectrum is of independent electrons on a finer mesh, with the empty bands raised by HSE06's shift. Tauc's line is fitted where α is 30,000 to 200,000 per cm, and no gap is given where it ends well below the cells' lowest transitions. The index is at 633 nm, from ε∞ in a finite field, with that spectrum's dispersion.", "check_against_measurements": {"summary": "Against measurements on dense films and bulk glasses of oxides and oxynitrides, this method's mean error, and its root-mean-square error in a change, were: density 1% low and 5% (45 cases); Young's modulus 18% low and 21% (29 cases); index 1% high and 3% (34 cases); dielectric constant κ 3% low and 37% (76 cases); Tauc gap 13% low and 23% (31 cases, and 1 with no value). Over amorphous materials of all sorts, they were 1% high and 2% for 50 bond lengths, and 1% high and 13% for 53 coordination numbers. No formation energy or thermal conductivity was compared.", "properties": {"density": {"bar": "met", "least_change_taken_as_resolved": "12%"}, "Young's modulus": {"bar": "missed, with an error in a change of 21% (23% among films), against a bar of 11% and 64% for predicting no change", "least_change_taken_as_resolved": "26%"}, "refractive index": {"bar": "missed, with an error in a change of 4.1% among films, against a bar of 3.5% and 19% for predicting no change", "least_change_taken_as_resolved": "7%"}, "dielectric constant κ": {"bar": "missed, with an error in a change of 37% (45% among films), against a bar of 15% and 90% for predicting no change", "least_change_taken_as_resolved": "57%"}, "Tauc gap": {"bar": "missed, with an error in a change of 23%, against a bar of 9% and 39% for predicting no change", "least_change_taken_as_resolved": "26%"}, "mean bond length": {"bar": "missed, with an error in a change of 2.7% among films, against a bar of 2% and 22% for predicting no change", "least_change_taken_as_resolved": "4%"}, "mean coordination number": {"bar": "missed, with an error in a change of 13% (15% among films), against a bar of 10% and 69% for predicting no change", "least_change_taken_as_resolved": "17%"}}}, "atoms_in_the_cell": {"Al": 24, "Hf": 12, "Nb": 2, "O": 65}, "density_g_per_cm3": 5.78, "youngs_modulus_gpa": 164.754, "mean_coordination": 5.368, "mean_bond_length_angstrom": 1.939, "formation_energy_ev_per_atom": -3.362, "bulk_modulus_gpa": 141.895, "shear_modulus_gpa": 63.053, "failures": [], "structure_from_the_learned_potential": {"cubic_cell_side_angstrom": 10.527, "positions_angstrom": {"Al": [[9.142, 4.42, 2.582], [7.805, 7.161, 4.465], [10.438, 6.619, 4.881], [4.932, 0.421, 5.024], [9.454, 2.104, 7.391], [0.818, 2.748, 2.161], [3.36, 1.52, 7.674], [9.75, 3.655, 5.12], [10.521, 4.219, 9.813], [5.232, 9.853, 8.116], [0.916, 1.208, 9.59], [1.377, 10.462, 2.022], [7.239, 2.358, 3.948], [6.932, 7.967, 1.474], [4.148, 2.662, 2.911], [2.01, 6.593, 9.967], [4.14, 3.759, 5.719], [5.258, 7.7, 4.291], [6.53, 2.94, 1.069], [3.659, 8.47, 1.738], [4.921, 7.278, 10.163], [7.366, 0.606, 9.37], [7.187, 10.164, 3.784], [7.413, 5.216, 0.01]], "Hf": [[1.673, 9.27, 7.657], [5.078, 6.6, 7.181], [3.9, 4.092, 10.125], [10.385, 7.453, 1.998], [2.925, 5.304, 2.786], [1.741, 5.808, 6.875], [1.692, 1.289, 5.269], [8.896, 0.41, 1.45], [9.687, 8.498, 9.662], [2.305, 8.068, 4.523], [8.509, 9.187, 6.783], [8.93, 5.665, 7.539]], "Nb": [[3.978, 0.805, 10.358], [6.491, 3.413, 7.894]], "O": [[4.677, 2.632, 8.475], [8.218, 3.776, 4.17], [0.489, 7.275, 10.478], [8.032, 8.997, 4.784], [10.311, 3.903, 1.083], [10.407, 2.519, 8.935], [2.055, 9.845, 5.566], [3.745, 1.374, 4.119], [6.485, 6.663, 0.211], [0.524, 1.327, 0.917], [6.32, 6.887, 5.539], [5.967, 2.623, 2.764], [4.257, 4.965, 1.297], [10.424, 9.504, 1.644], [7.666, 2.003, 8.333], [5.68, 0.222, 9.72], [5.14, 8.112, 8.509], [1.103, 7.542, 6.191], [8.928, 7.005, 5.865], [2.934, 2.626, 6.288], [1.962, 4.777, 9.993], [3.236, 7.463, 0.335], [2.318, 9.084, 2.758], [8.677, 10.185, 10.028], [5.402, 9.487, 4.116], [4.447, 5.771, 9.155], [6.986, 9.945, 7.842], [4.106, 4.107, 4.04], [4.566, 0.375, 6.744], [6.746, 5.32, 7.711], [6.654, 7.28, 3.12], [8.435, 7.506, 8.402], [0.897, 9.956, 9.513], [1.095, 1.15, 3.316], [8.387, 1.18, 3.208], [7.551, 1.619, 0.475], [3.507, 10.224, 8.768], [10.46, 5.122, 5.856], [0.066, 2.334, 5.9], [5.766, 3.262, 6.182], [1.978, 5.947, 4.631], [5.265, 8.606, 1.001], [3.03, 10.448, 1.092], [3.7, 5.154, 6.712], [2.53, 3.237, 2.237], [9.236, 6.163, 3.37], [6.584, 1.006, 4.852], [0.023, 3.662, 3.496], [8.817, 4.926, 9.532], [1.677, 0.839, 7.461], [2.283, 7.251, 8.31], [7.679, 4.329, 1.532], [10.284, 8.857, 7.71], [3.893, 7.239, 3.164], [2.599, 1.992, 9.616], [4.0, 7.746, 5.759], [4.659, 2.324, 0.808], [9.194, 0.459, 6.843], [0.305, 5.306, 8.262], [7.502, 9.624, 2.102], [8.595, 3.663, 6.855], [1.351, 6.144, 2.027], [0.302, 8.03, 3.901], [8.671, 7.613, 0.901], [6.249, 3.902, 9.998]]}}, "structure_relaxed_by_dft": {"cubic_cell_side_angstrom": 10.488, "positions_angstrom": {"Al": [[9.107, 4.402, 2.574], [7.777, 7.126, 4.435], [10.408, 6.599, 4.866], [4.902, 0.416, 5.008], [9.407, 2.094, 7.363], [0.814, 2.736, 2.143], [3.34, 1.523, 7.659], [9.71, 3.646, 5.102], [10.48, 4.195, 9.771], [5.211, 9.821, 8.088], [0.927, 1.173, 9.478], [1.359, 10.424, 1.989], [7.204, 2.363, 3.959], [6.902, 7.952, 1.46], [4.128, 2.644, 2.893], [2.005, 6.546, 9.933], [4.128, 3.729, 5.702], [5.24, 7.675, 4.272], [6.503, 2.937, 1.069], [3.634, 8.471, 1.729], [4.891, 7.259, 10.129], [7.35, 0.602, 9.331], [7.166, 10.143, 3.752], [7.388, 5.216, 0.015]], "Hf": [[1.682, 9.198, 7.639], [5.05, 6.583, 7.166], [3.898, 4.062, 10.088], [10.344, 7.42, 1.992], [2.932, 5.285, 2.773], [1.742, 5.765, 6.844], [1.668, 1.276, 5.248], [8.88, 0.44, 1.433], [9.657, 8.461, 9.633], [2.291, 8.045, 4.511], [8.478, 9.137, 6.745], [8.897, 5.653, 7.509]], "Nb": [[3.972, 0.79, 10.329], [6.485, 3.414, 7.862]], "O": [[4.659, 2.64, 8.436], [8.182, 3.778, 4.163], [0.476, 7.204, 10.432], [8.0, 8.964, 4.747], [10.26, 3.881, 1.078], [10.362, 2.507, 8.899], [2.032, 9.811, 5.576], [3.709, 1.361, 4.105], [6.448, 6.649, 0.208], [0.53, 1.315, 0.891], [6.295, 6.86, 5.518], [5.942, 2.621, 2.767], [4.278, 4.946, 1.296], [10.374, 9.458, 1.613], [7.648, 1.99, 8.292], [5.666, 0.24, 9.669], [5.122, 8.09, 8.491], [1.096, 7.509, 6.177], [8.895, 6.984, 5.841], [2.905, 2.616, 6.273], [1.961, 4.737, 9.964], [3.213, 7.432, 0.345], [2.269, 9.041, 2.747], [8.652, 10.15, 9.991], [5.369, 9.458, 4.085], [4.429, 5.748, 9.12], [6.959, 9.905, 7.801], [4.079, 4.081, 4.027], [4.532, 0.378, 6.724], [6.73, 5.321, 7.672], [6.622, 7.256, 3.097], [8.396, 7.488, 8.362], [0.91, 9.874, 9.501], [1.079, 1.146, 3.295], [8.354, 1.196, 3.198], [7.525, 1.627, 0.461], [3.488, 10.169, 8.75], [10.417, 5.104, 5.839], [0.067, 2.338, 5.891], [5.758, 3.241, 6.146], [1.968, 5.929, 4.62], [5.238, 8.605, 0.989], [3.031, 10.382, 1.108], [3.697, 5.123, 6.683], [2.527, 3.22, 2.199], [9.198, 6.141, 3.36], [6.551, 0.999, 4.843], [0.029, 3.644, 3.485], [8.779, 4.907, 9.49], [1.641, 0.839, 7.5], [2.295, 7.202, 8.277], [7.644, 4.321, 1.53], [10.25, 8.83, 7.682], [3.874, 7.223, 3.154], [2.605, 1.973, 9.588], [3.981, 7.734, 5.754], [4.662, 2.31, 0.81], [9.165, 0.454, 6.798], [0.31, 5.271, 8.232], [7.476, 9.605, 2.073], [8.547, 3.656, 6.832], [1.346, 6.108, 2.032], [0.289, 8.012, 3.893], [8.631, 7.563, 0.899], [6.233, 3.892, 9.949]]}}, "run_times": ["melt and quench on the learned potential PET-MAD-S 1.6 (with VASP's single points, to correct its pressure), 6 runs (100 to 103 atoms): 3,138 to 7,266 s each on 4 vCPUs (AMD EPYC, Intel Xeon).", "r²SCAN+rVV10 relaxation in VASP, 6 runs (100 to 103 atoms): 379 to 894 s each on 16 vCPUs (AMD EPYC, Intel Xeon).", "r²SCAN response to a field in VASP, 4 runs (100 to 101 atoms): 979 to 3,984 s each on 16 vCPUs (AMD EPYC, Intel Xeon).", "r²SCAN+rVV10 force constants in VASP, 4 runs (100 to 101 atoms): 375 to 649 s each on 16 vCPUs (AMD EPYC, Intel Xeon).", "r²SCAN+rVV10 elastic constants in VASP, 6 runs (100 to 103 atoms): 726 to 1,683 s each on 16 vCPUs (AMD EPYC, Intel Xeon).", "HSE06 levels in VASP, 4 runs (100 to 101 atoms): 187 to 430 s each on 16 vCPUs (AMD EPYC, Intel Xeon).", "r²SCAN optical spectrum in VASP, 4 runs (100 to 101 atoms): 491 to 1,063 s each on 16 vCPUs (AMD EPYC)."]}